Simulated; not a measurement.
{"formula": "ErPdPb", "space_group": "P-62m", "property": "relaxed structure and formation energy", "method": {"name": "r²SCAN", "program": "our DFT code", "known_error": "On compounds of trivalent lanthanides with 4f in the core in our tests, it missed measured volumes by 1.5% and five formation enthalpies by 0.1 eV per atom on average. Its competing phases and elements may have used one too. Put on one zero, their energies agreed within 0.13 meV per atom in nine of ten, but about one magnetic run in fifty ended in another state."}, "notes": ["A learned potential took the relaxation's first steps, and DFT finished it. No distortion of lower symmetry was looked for, except any that an order of spins or orbitals brings, so the crystal may be unstable against one.", "The values with spin–orbit coupling rest on a further run, with no atom moved. All the others leave it out. The coupling's change in the states at the Fermi level is from a coarse mesh of k-points, which in our tests left it up to 0.06 per eV per atom off.", "The hull is built from a list of measured and predicted phases of these elements, in the same method. Most of those were relaxed by a learned potential and then loosely by DFT, which in a few left the potential's cell as it was.", "The states at the Fermi level are averaged over about 0.1 eV.", "A label such as Pd1 counts that element's sites, in the structure's order.", "Er is calculated as trivalent, with its 4f electrons held in the core, so their moment and levels are left out. Its PAW file is pslibrary's, regenerated with an added f projector that was set by agreement with VASP.", "Holding 4f in the core leaves false steps in formation energy from one lanthanide to the next. The energy above the hull mostly cancels these steps. A frozen 4f shell overstates the lanthanides' contraction. In our r²SCAN tests against measured cells, insulators' volumes were typically 2% too large with Pr or Nd and 1 to 2% too small with Dy to Tm, against 0.5% too large with Y, La or Lu.", "Its values with spin–orbit coupling are our DFT code's without it, plus the changes that VASP finds in r²SCAN, since our DFT code can't add it with our PAW files that hold 4f electrons in the core."], "structure": {"cell": {"a": 7.774, "c": 3.796}, "sites": [["Er", "3f", 0.3972, 0, 0], ["Pd", "1a", 0, 0, 0], ["Pd", "2d", "1/3", "2/3", 0.5], ["Pb", "3g", 0.73, 0, 0.5]], "relaxed_in": "r²SCAN", "before_relaxation": {"source": "a calculated one from the Materials Project", "space_group": "P-62m", "cell": {"a": 7.706, "c": 3.886}, "sites": [["Er", "3f", 0.4001, 0, 0], ["Pd", "1a", 0, 0, 0], ["Pd", "2d", "1/3", "2/3", 0.5], ["Pb", "3g", 0.7331, 0, 0.5]]}}, "values": {"formation_energy_eV_per_atom": -0.808, "energy_above_hull_meV_per_atom": 0, "band_gap_eV": 0.0, "states_at_fermi_level_per_eV_per_atom": 0.29, "unenhanced_sommerfeld_coefficient_mJ_per_K2_per_mol_of_atoms": 0.68, "density_g_per_cm3": 12.06, "volume_Å3_per_atom": 22.08, "magnetic_order_without_4f_moments": "none", "formation_energy_with_spin_orbit_eV_per_atom": -0.806, "band_gap_with_spin_orbit_eV": 0.0, "states_at_fermi_level_with_spin_orbit_per_eV_per_atom": 0.3, "dimensions_of_bonding": 3, "is_polar": false, "nearest_neighbours_Å": {"Pd–Pb": 2.83, "Er–Pd": 3.05}, "neighbours": {"Er": "5 Pd (4 at 3.05 and 1 at 3.09 Å) and 6 Pb (2 at 3.21 and 4 at 3.33 Å)", "Pd1": "6 Pb at 2.83 Å and 3 Er at 3.09 Å", "Pd2": "3 Pb at 2.87 Å and 6 Er at 3.05 Å", "Pb": "4 Pd (2 at 2.83 and 2 at 2.87 Å) and 6 Er (2 at 3.21 and 4 at 3.33 Å)"}, "shortest_distances_of_other_pairs_Å": {"Pb–Pb": 3.64, "Er–Er": 3.8, "Pd–Pd": 3.8}, "lowest_mixture_of_other_formulas": [{"formula": "Er2Pd2Pb", "space_group": "P4/mbm", "share_of_atoms": 0.833, "formation_energy_eV_per_atom": -0.927, "structure_is_from": "the Materials Project"}, {"formula": "Pb", "share_of_atoms": 0.167}], "energy_above_that_mixture_meV_per_atom": -36}, "notes_on_the_results": {"notes": ["The formation energy is relative to hcp Er (taken without spin, though weak 5d moments would lower it by about 20 meV per atom), fcc Pd (ferromagnetic in r²SCAN, unlike the real metal; the moments lower it by about 10 meV per atom) and fcc Pb.", "Learned potentials relaxed some other structures of this formula and put them higher, and DFT didn't calculate them, so one may still be lower. The nearest are in space groups Imm2 and Pmmn, and are estimated to lie about 45 and 50 meV per atom higher.", "The relaxed crystal is itself among the listed phases, one from the Materials Project, and the Materials Project or the COD lists a sample in its space group.", "No lower state came from starting with parallel spins."]}, "run_times": {"relaxation_and_ground_state": ["The learned potential PET-OMat, first guess at the structure, which DFT may not use (9 atoms): 10 s on 4 vCPUs (AMD EPYC).", "Our DFT code, r²SCAN single point, 5 runs (9 atoms): from 8 s (225 k-points, light settings) to 33 s (225 k-points, spin-polarised, light settings) on 4 vCPUs (AMD EPYC), summing to 1.8 min.", "Our DFT code, r²SCAN relaxation (9 atoms, 250 k-points, 8 steps): 43 s on 4 vCPUs (AMD EPYC).", "Our DFT code, r²SCAN relaxation (9 atoms, 637 k-points, 7 steps): 25 s on 16 vCPUs (AMD EPYC).", "Our DFT code, r²SCAN single point with band energies (9 atoms, 275 k-points, bands at 128 k-points): 32 s on 16 vCPUs (AMD EPYC)."]}}